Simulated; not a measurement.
{"fragment": "Rh(CH2CHCH2)3", "formula": "RhC9H15", "face": "Rh(100)", "about": "Part of a network of reactions for the thermal atomic layer deposition of Rh on itself. The slab was cut from the crystal at rev-vdW-DF2's lattice (a = 3.811 Å), and is 7.6 Å thick, with its lowest 60% of atoms held. In rev-vdW-DF2 its surface energy is 14% above that of the lowest face that was tried, (111). In rev-vdW-DF2's tests of this slab with Cl, CO and an adatom, a finer k-mesh than the energies' moved an energy of adsorption by up to 0.01 eV (0.6%), a wider cell (where the site was the same) by 0.007 eV (0.4%), and more held layers by 0.02 eV (1.1%), where the percentages are of those energies' mean size.", "method": "Plane-wave PAW DFT. rev-vdW-DF2 made the structures and vibrations, from starts that learned potentials proposed, and r²SCAN+rVV10, optB88-vdW and RPBE are single points on those structures. optB88-vdW is close kin to rev-vdW-DF2, so their agreement shows little, and RPBE has no dispersion, so it binds large fragments too weakly. A star marks what is adsorbed. Each fragment is alone in its cell on a clean face, where a film that grows is crowded and rough. Energies are electronic, with no zero-point energy unless they say so. The slab is Rh125, with its lowest 75 atoms held, in a cell of 1.82 nm² by 25 Å, with a dipole correction. Its k-mesh is 2×2 shifted for structures and 3×3 shifted for energies, which are extrapolated from a Gaussian smearing of 0.2 eV. Each energy had a search for lower electronic states. rev-vdW-DF2's also tested for a magnet, and the other methods have spin only where it found one. Free molecules and solids were relaxed in rev-vdW-DF2 too, in cells and meshes of their own, and each method has one cutoff for them and the slab. Atoms count as bonded within 1.22 times the sum of their covalent radii plus 0.1 Å, and hollows of different stacking aren't told apart. Wavenumbers are with the slab held still, so by the reduced mass the stretch of a bond to one of its atoms is too low, by up to about half where that atom is much the lighter.", "search": "The learned potential PET-MAD relaxed 112 starts, which were made by bringing the free molecule down onto the face, so a form that lies behind a barrier isn't among them. It then tried 96 changes to the lowest. Another learned potential relaxed 144 more starts. DFT relaxed 4 of the proposed structures.", "known_errors": ["Against 9 binding energies of H, O and small molecules on Ru, Rh and Ir, derived from measurements, the mean absolute error was 0.33 eV (29% of the mean size) in rev-vdW-DF2, 0.49 (43%) in r²SCAN+rVV10, 0.33 (29%) in optB88-vdW and 0.29 (25%) in RPBE. In rev-vdW-DF2, all of them were too strong. RPBE's error is mostly that of NH₃ and two alkanes, which it binds too weakly or not at all. In rev-vdW-DF2, 7 differences between them of over 0.2 eV (0.61 on average) were 25% off, and 100% had the right sign. So rev-vdW-DF2 missed our pass mark (0.2 eV and 25%, with differences under 50% off and 85% right in sign). Trends between faces are barely tested. No measured case had a halogen, a precursor or a large ligand, or was on Mo or a compound.", "In all 26 whole reactions that were checked against tabulated enthalpies (of metal halides, carbonyls and RuO₄), all four methods put the way from the gaseous precursor to the film too far uphill, by a mean 1.6 to 1.9 eV a molecule (47% to 57% of the mean size). Their spread doesn't show this error, and how it's shared among the steps is unknown.", "A random 75 early fragments were searched again, about three times as hard and from another seed. In rev-vdW-DF2 that found a state over 0.1 eV lower (3% of a mean formation energy) in 6 of them, by at most 0.8 eV. The larger ones among them had had about 50 to 65 starts on PET-MAD, where later ones have 112."], "first_starts_that_became_something_else_on_PET-MAD": {"Rh(CH2CHCH2)2* + CH2CHCH2*": 22, "RhH(CH2CHCH2)(CH2CCH2)* + CH2CHCH2*": 4, "Rh(CH2CHCH2)(CH2CCH2)* + CH2CHCH2* + H*": 3}, "adsorption_energy_eV": {"reaction": "Rh(CH2CHCH2)3(g) → Rh(CH2CHCH2)3*", "rev-vdW-DF2": -4.21, "r²SCAN+rVV10": -4.93, "optB88-vdW": -4.09, "RPBE": -1.49, "range": "3.44 eV, 93% of their mean size (0.84 eV without RPBE)", "signs": "agree"}, "formation_energy_eV": {"reaction": "Rh(solid) + 9 CH4(g) → Rh(CH2CHCH2)3* + 10.5 H2(g)", "rev-vdW-DF2": 6.22, "r²SCAN+rVV10": 6.56, "optB88-vdW": 6.27, "RPBE": 10.01, "range": "3.79 eV, 52% of their mean size (0.34 eV without RPBE)", "signs": "agree"}, "desorption": {"about": "Whole, by detailed balance with an ideal gas, assuming that every collision sticks with no barrier, on 15 sites a nm². It may react sooner. The adsorbate's atoms vibrate harmonically on a rigid slab, with imaginary modes and those under 50 cm⁻¹ raised to that, which understates the entropy of what is loosely bound.", "°C": [200, 300, 400], "rev-vdW-DF2_zero_point_change_on_adsorbing_eV": -0.19, "free_energy_of_adsorption_at_10_Pa_eV": {"rev-vdW-DF2": [-2.96, -2.67, -2.39], "r²SCAN+rVV10": [-3.68, -3.39, -3.11], "optB88-vdW": [-2.84, -2.55, -2.27], "RPBE": [-0.24, 0.05, 0.34]}, "log10_rate_constant_per_s": {"rev-vdW-DF2": [-27.8, -19.8, -14.2], "r²SCAN+rVV10": [-35.5, -26.2, -19.6], "optB88-vdW": [-26.5, -18.7, -13.3], "RPBE": [1.2, 4.1, 6.2], "range": [36.7, 30.3, 25.8], "range_without_RPBE": [9.0, 7.5, 6.3]}}, "in_rev-vdW-DF2": {"bonded": "Rh to 4 Rh; C to 2 Rh; H to 1 Rh; C to 1 Rh (×5)", "bonds_to_the_slab_Å": {"Rh1–Rh(s)": [2.58, 2.62, 2.65, 2.69], "C7–Rh(s)": [2.14, 2.31], "H9–Rh(s)": [1.87], "C10–Rh(s)": [2.08], "C13–Rh(s)": [2.27], "C18–Rh(s)": [2.13], "C21–Rh(s)": [2.14], "C23–Rh(s)": [2.14]}, "own_bonds_Å": {"Rh1–C2": 2.17, "Rh1–C5": 2.23, "C2–C5": 1.41, "C5–C7": 1.47, "C7–H9": 1.16, "C10–C13": 1.46, "Rh1–C15": 2.15, "C13–C15": 1.46, "C18–C21": 1.46, "C21–C23": 1.47, "Rh1–H25": 1.98}, "bader_charge_e": -0.35, "bader_charges_e": {"Rh1": 0.23, "C2": -0.09, "C5": -0.06, "C7": -0.18, "C10": -0.12, "C13": -0.08, "C15": -0.09, "C18": -0.12, "C21": -0.08, "C23": -0.13}, "work_function_eV": {"clean": 5.37, "with_it": 4.53}, "d_band_centre_of_the_bonded_atoms_when_clean_eV": -1.69, "largest_move_of_a_slab_atom_Å": 0.2, "wavenumbers_cm-1": "38 69 98 99 119 125 140 156 164 170 178 209 289 327 353 362 365 409 415 422 445 488 490 535 614 618 643 673 676 728 758 861 867 900 909 911 926 927 940 957 972 993 1008 1065 1121 1139 1144 1165 1169 1177 1203 1290 1302 1312 1320 1385 1385 1391 1403 1470 2277 2508 2903 2916 2929 2939 2961 2968 2988 2991 2999 3014 3020 3043 3097", "poses_and_their_eV_above_it_on_the_structures_mesh": [["Rh to 4 Rh; C to 2 Rh; H to 1 Rh; C to 1 Rh (×5)", 0.0], ["Rh to 4 Rh; C to 1 Rh (×4); C to 2 Rh (×2); H to 1 Rh (×2)", 0.22], ["Rh to 4 Rh; C to 1 Rh (×5); C to 2 Rh; H to 1 Rh", 0.28], ["Rh to 4 Rh; C to 1 Rh (×3); C to 2 Rh (×2); H to 1 Rh (×2)", 0.29]], "structure_Å": "Rh1 0.00 0.00 1.86; C2 -1.16 -0.40 3.65; H3 -1.00 0.41 4.37; H4 -0.95 -1.40 4.02; C5 -2.08 -0.24 2.60; H6 -2.60 0.72 2.48; C7 -2.64 -1.39 1.88; H8 -2.42 -2.36 2.35; H9 -3.80 -1.31 1.90; C10 3.79 -1.66 2.05; H11 4.36 -2.59 2.27; H12 4.24 -0.78 2.54; C13 2.35 -1.80 2.21; H14 1.98 -2.84 2.26; C15 1.60 -0.84 3.02; H16 2.21 0.02 3.33; H17 1.10 -1.32 3.87; C18 -0.64 3.95 2.07; H19 -1.28 3.14 2.45; H20 -0.91 4.93 2.49; C21 0.79 3.66 2.04; H22 1.45 4.43 2.47; C23 1.27 2.27 2.12; H24 2.29 2.17 2.52; H25 0.57 1.66 2.77; Rh(s) -1.38 -1.36 0.16; Rh(s) -1.33 1.41 0.00; Rh(s) 1.45 -1.37 0.17; Rh(s) 1.40 1.45 0.15; Rh(s) -4.06 -1.31 0.05; Rh(s) 4.08 -1.33 0.01; Rh(s) -1.30 4.09 0.05; Rh(s) 1.36 4.08 0.02"}, "notes_on_the_results": {"doubts": ["It is 0.22 eV higher in rev-vdW-DF2 in the lowest pose found with no bond past the usual limit."]}, "run_times": ["a search for a fragment's poses with the learned potential PET-MAD (150 atoms): 2,967 s on 16 vCPUs (Intel Xeon).", "relaxations with a learned potential, and not DFT (150 atoms): 39 s on one shared H100.", "rev-vdW-DF2 relaxation of a slab, 5 runs (125 to 150 atoms): 209 to 922 s each on 16 vCPUs (AMD EPYC, Intel Xeon).", "a run of the DFT code that needed more memory, 2 runs (125 to 150 atoms): 415 to 912 s each on 16 vCPUs (AMD EPYC, Intel Xeon).", "rev-vdW-DF2 single point on a slab, with a search for lower electronic states, 2 runs (125 to 150 atoms): 525 to 1,073 s each on 32 vCPUs (Intel Xeon).", "r²SCAN+rVV10 single point on a slab, with a search for lower electronic states, 2 runs (125 to 150 atoms): 561 to 863 s each on 16 vCPUs (Intel Xeon).", "optB88-vdW single point on a slab, with a search for lower electronic states, 2 runs (125 to 150 atoms): 151 to 256 s each on 16 vCPUs (AMD EPYC, Intel Xeon).", "RPBE single point on a slab, with a search for lower electronic states, 2 runs (125 to 150 atoms): 285 to 485 s each on 16 vCPUs (Intel Xeon).", "rev-vdW-DF2 single point on a slab, with a search for lower electronic states (125 atoms): 210 s on 16 vCPUs (Intel Xeon).", "rev-vdW-DF2 force constants of an adsorbate by finite differences in the DFT code, 5 runs (150 atoms): 1,487 to 2,739 s each on 16 vCPUs (AMD EPYC, Intel Xeon)."]}